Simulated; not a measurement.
{"formula": "SrI2", "space_group": "Pnma", "property": "infrared spectrum", "method": {"name": "r²SCAN+rVV10, from the harmonic vibrations at Γ and the Born charges, with the response to a field in r²SCAN", "program": "dft", "known_error": "In our tests of r²SCAN on 200 measured infrared and Raman lines of 41 crystals, half of the frequencies were within 1.6% and nine in ten within 7%, soft ones worst, but no intensity was compared with a measurement."}, "notes": ["By symmetry, the optical modes are 6Ag + 3B1g + 6B2g + 3B3g, seen in Raman spectra alone; 5B1u + 2B2u + 5B3u, seen in infrared spectra alone; and 3Au, seen in neither.", "Only a few kinds of bond are examined in naming a mode's motion, so it may also stretch others.", "The lines are at their harmonic, transverse frequencies. Stability away from Γ wasn't calculated. Intensities are areas, averaged over directions and for a mole of the formula as it's written. A relative one has the largest as 100, and is null where symmetry forbids the line. Brackets give the direction of the field that is absorbed. Only the main shares of the kinetic energy are given.", "The values leave out spin–orbit coupling.", "The remaining notes are on the crystal's structure and ground state.", "The gap of a halide in r²SCAN+rVV10 is typically 25 to 35% too narrow, by our tests.", "With spin–orbit coupling a gap in r²SCAN+rVV10 is usually too narrow, so it needn't be nearer the real one than the gap without."], "caution": "Some of these results are doubtful; see the notes after them.", "values": {"infrared_active_lines": 12, "strongest_line_cm-1": 111, "its_intensity_km_per_mol": 82.8, "total_intensity_km_per_mol": 260, "highest_polar_longitudinal_frequency_cm-1": 153, "lines": [{"frequency_cm-1": 32, "symmetry": "Ag", "relative_intensity": null, "raman_active": true, "kinetic_energy": "I 71%, Sr 29%"}, {"frequency_cm-1": 35, "symmetry": "B3g", "relative_intensity": null, "raman_active": true, "kinetic_energy": "I 69%, Sr 31%"}, {"frequency_cm-1": 39, "symmetry": "Au", "relative_intensity": null, "raman_active": false, "kinetic_energy": "I 71%, Sr 29%"}, {"frequency_cm-1": 40, "symmetry": "B3u (∥ a)", "relative_intensity": 0, "raman_active": false, "kinetic_energy": "I 88%"}, {"frequency_cm-1": 47, "symmetry": "B1g", "relative_intensity": null, "raman_active": true, "kinetic_energy": "I 64%, Sr 36%"}, {"frequency_cm-1": 47, "symmetry": "B2g", "relative_intensity": null, "raman_active": true, "kinetic_energy": "I 83%, Sr 17%"}, {"frequency_cm-1": 56, "symmetry": "Ag", "relative_intensity": null, "raman_active": true, "kinetic_energy": "I 66%, Sr 34%"}, {"frequency_cm-1": 57, "symmetry": "B1u (∥ c)", "relative_intensity": 2, "raman_active": false, "kinetic_energy": "I 88%"}, {"frequency_cm-1": 61, "symmetry": "Au", "relative_intensity": null, "raman_active": false, "kinetic_energy": "I 99%"}, {"frequency_cm-1": 63, "symmetry": "B2g", "relative_intensity": null, "raman_active": true, "kinetic_energy": "I 87%"}, {"frequency_cm-1": 63, "symmetry": "B1g", "relative_intensity": null, "raman_active": true, "kinetic_energy": "I 100%"}, {"frequency_cm-1": 68, "symmetry": "Ag", "relative_intensity": null, "raman_active": true, "kinetic_energy": "I 77%, Sr 23%"}, {"frequency_cm-1": 72, "symmetry": "B1u (∥ c)", "relative_intensity": 0, "raman_active": false, "kinetic_energy": "I 71%, Sr 29%"}, {"frequency_cm-1": 72, "symmetry": "B2u (∥ b)", "relative_intensity": 1, "raman_active": false, "kinetic_energy": "I 99%"}, {"frequency_cm-1": 73, "symmetry": "B3g", "relative_intensity": null, "raman_active": true, "kinetic_energy": "I 100%"}, {"frequency_cm-1": 76, "symmetry": "B3u (∥ a)", "relative_intensity": 0, "raman_active": false, "kinetic_energy": "I 95%"}, {"frequency_cm-1": 85, "symmetry": "B2g", "relative_intensity": null, "raman_active": true, "kinetic_energy": "I 100%"}, {"frequency_cm-1": 86, "symmetry": "B1u (∥ c)", "relative_intensity": 0, "raman_active": false, "kinetic_energy": "I 99%"}, {"frequency_cm-1": 86, "symmetry": "Ag", "relative_intensity": null, "raman_active": true, "kinetic_energy": "I 99%"}, {"frequency_cm-1": 95, "symmetry": "B3u (∥ a)", "relative_intensity": 7, "raman_active": false, "kinetic_energy": "I 95%"}, {"frequency_cm-1": 95, "symmetry": "B2g", "relative_intensity": null, "raman_active": true, "kinetic_energy": "I 96%"}, {"frequency_cm-1": 107, "symmetry": "B3u (∥ a)", "relative_intensity": 87, "raman_active": false, "kinetic_energy": "Sr 65%, I 35%", "motion": "stretches Sr–I"}, {"frequency_cm-1": 108, "symmetry": "B1u (∥ c)", "relative_intensity": 27, "raman_active": false, "kinetic_energy": "Sr 62%, I 38%", "motion": "stretches Sr–I"}, {"frequency_cm-1": 110, "symmetry": "Au", "relative_intensity": null, "raman_active": false, "kinetic_energy": "Sr 70%, I 30%", "motion": "stretches Sr–I"}, {"frequency_cm-1": 110, "symmetry": "Ag", "relative_intensity": null, "raman_active": true, "kinetic_energy": "Sr 50%, I 50%", "motion": "stretches Sr–I"}, {"frequency_cm-1": 111, "symmetry": "B2u (∥ b)", "relative_intensity": 100, "raman_active": false, "kinetic_energy": "Sr 73%, I 27%", "motion": "stretches Sr–I"}, {"frequency_cm-1": 112, "symmetry": "B1g", "relative_intensity": null, "raman_active": true, "kinetic_energy": "Sr 64%, I 36%", "motion": "stretches Sr–I"}, {"frequency_cm-1": 112, "symmetry": "B3g", "relative_intensity": null, "raman_active": true, "kinetic_energy": "Sr 69%, I 31%", "motion": "stretches Sr–I"}, {"frequency_cm-1": 119, "symmetry": "Ag", "relative_intensity": null, "raman_active": true, "kinetic_energy": "Sr 63%, I 37%", "motion": "stretches Sr–I"}, {"frequency_cm-1": 120, "symmetry": "B1u (∥ c)", "relative_intensity": 80, "raman_active": false, "kinetic_energy": "Sr 72%, I 28%", "motion": "stretches Sr–I"}, {"frequency_cm-1": 131, "symmetry": "B2g", "relative_intensity": null, "raman_active": true, "kinetic_energy": "Sr 79%, I 21%", "motion": "stretches Sr–I"}, {"frequency_cm-1": 134, "symmetry": "B2g", "relative_intensity": null, "raman_active": true, "kinetic_energy": "Sr 87%", "motion": "stretches Sr–I"}, {"frequency_cm-1": 138, "symmetry": "B3u (∥ a)", "relative_intensity": 8, "raman_active": false, "kinetic_energy": "Sr 87%", "motion": "stretches Sr–I"}]}, "structure": {"cell": {"a": 12.339, "b": 4.886, "c": 8.42}, "sites": [["Sr", "4c", 0.1712, 0.25, 0.13], ["I", "4c", 0.3808, 0.25, 0.8816], ["I", "4c", 0.3931, 0.25, 0.3726]], "relaxed_in": "r²SCAN+rVV10", "starting_structure": "a measured one from the Crystallography Open Database"}, "ground_state": {"method": "r²SCAN+rVV10", "program": "dft", "energy_above_hull_meV_per_atom": 0, "magnetic_order": "none"}, "notes_on_the_results": {"notes": ["The second strongest line, at 107 cm⁻¹, is 87% as strong as the strongest, so a small error could make them change places.", "The Born charges, as means over directions and each element's atoms, are 2.39 for Sr and −1.20 for I. A line's dipole needn't follow from the mean Born charges, since their principal values run from −1.48 to −0.82 for I."]}, "run_times": {"this_property": ["r²SCAN+rVV10 finite-difference Γ-point phonons with their ground state (12 atoms, 24 k-points): 39 s on 16 vCPUs (AMD EPYC).", "r²SCAN DFPT permittivity and Born charges with their ground state (12 atoms, 24 k-points, further k-points of its own for the field's response): 31 s on 16 vCPUs (AMD EPYC).", "Together these used 19 vCPU-minutes."]}}